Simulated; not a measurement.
{"formula": "NaPrTiO4", "space_group": "P4/nmm", "property": "band gap", "method": {"name": "HSE06, without phonons or spin–orbit coupling", "program": "our DFT code"}, "notes": ["Real 4f levels can lie within the gap, and absorb light below it.", "The remaining notes are on the crystal's structure and ground state.", "Pr is calculated as trivalent, with its 4f electrons held in the core, so their moment and levels are left out. Its PAW file is pslibrary's, regenerated with an added f projector that was set by agreement with VASP.", "Pr's filled 4f level can really lie above the anions' bands, and narrow the gap greatly. Pr₂O₃'s measured optical gap is 3.9 eV (quoted by Boust et al., arXiv:2110.00400), while in our test HSE06 gave 5.3 with Pr's 4f shell frozen."], "values": {"band_gap_eV": 4.27, "gap_type": "indirect", "valence_top_at": "A", "conduction_bottom_at": "Γ", "least_direct_gap_eV": 4.36, "least_direct_gap_at": "Γ"}, "structure": {"origin_choice": 2, "cell": {"a": 3.734, "c": 13.087}, "sites": [["Na", "2c", 0.25, 0.25, 0.0826], ["Pr", "2c", 0.25, 0.25, 0.3903], ["Ti", "2c", 0.25, 0.25, 0.7749], ["O", "2c", 0.25, 0.25, 0.5715], ["O", "2c", 0.25, 0.25, 0.9081], ["O", "4f", 0.75, 0.25, 0.262]], "relaxed_in": "r²SCAN", "starting_structure": "a calculated one from the Materials Project"}, "ground_state": {"method": "r²SCAN", "program": "our DFT code", "energy_above_hull_meV_per_atom": 0, "band_gap_eV": 3.03, "magnetic_order_without_4f_moments": "none"}, "notes_on_the_results": {"on_the_method": {"known_error": "In our tests on 35 oxides of early transition metals to which it gave over 4 eV, HSE06's gap was always wider than the measured one, mostly an edge of absorption, by 1.0 eV on average."}}, "run_times": {"this_property": ["Our DFT code, HSE06 single point with band energies (14 atoms, 36 k-points, bands at 3 k-points): 46 s on 16 vCPUs (AMD EPYC)."]}}